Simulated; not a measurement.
{"formula": "NaBaP3O9", "space_group": "P2_12_12_1", "property": "an insulator's quasiparticle gap, as photoemission measures it", "method": {"name": "a repeat of G₀W₀, starting from the crystal as relaxed in r²SCAN", "program": "VASP 6.6.1", "settings": {"start": "r²SCAN"}, "as_run": ["VASP couldn't repeat G₀W₀ from r²SCAN. Its runs for the basis gave no result. GW on this cell needed more memory than we give it."], "the_first_calculation_in_general": "One step of many-body perturbation theory corrects a starting functional's band edges for screened exchange and correlation. Excitons, phonons and spin–orbit coupling, which usually lower absorption edges, are left out. Started from r²SCAN it averaged 0.1 eV above 24 simple solids' measured gaps, and started from HSE06 0.3, scattering by 0.2. From r²SCAN, shallow filled d levels left gaps too narrow, by 1.4 eV in CuCl and 0.5 in ZnO, probably partly because our basis is incomplete. Our DFT code calculates the quasiparticle levels. Our own scripts extrapolate them in plane waves and k-points, interpolate the corrections onto the crystal's denser bands, and for heavy atoms may estimate spin–orbit coupling from its effect in r²SCAN."}, "values": {}, "structure": {"cell": {"a": 5.773, "b": 11.09, "c": 12.32}, "sites": [["Na", "4a", 0.102, 0.0245, 0.3647], ["Ba", "4a", 0.0965, 0.3925, 0.4176], ["P", "4a", 0.09, 0.2996, 0.6854], ["P", "4a", 0.1022, 0.6512, 0.6438], ["P", "4a", 0.115, 0.9121, 0.6292], ["O", "4a", 0.0106, 0.0611, 0.9275], ["O", "4a", 0.0218, 0.999, 0.5481], ["O", "4a", 0.0846, 0.1805, 0.7593], ["O", "4a", 0.0816, 0.4028, 0.7766], ["O", "4a", 0.1062, 0.7785, 0.58], ["O", "4a", 0.1224, 0.8038, 0.8846], ["O", "4a", 0.1576, 0.062, 0.1807], ["O", "4a", 0.169, 0.3741, 0.1943], ["O", "4a", 0.1845, 0.6931, 0.1271]], "relaxed_in": "r²SCAN", "starting_structure": "a measured one from the Crystallography Open Database"}, "notes_on_the_results": {"notes": ["VASP couldn't repeat G₀W₀ from r²SCAN. Its runs for the basis gave no result. GW on this cell needed more memory than we give it.", "On its main run's k-points VASP gives 8.69 eV and our DFT code 8.71. VASP's figure is set aside, since the two codes' PAW files differ in so small a basis."]}, "run_times": {"this_calculation": ["VASP, G₀W₀@r²SCAN quasiparticle energies with their ground state (56 atoms, 2 k-points, 1,980 bands, 100 eV screening cutoff): 56 min on 60 vCPUs (Intel Xeon).", "VASP, G₀W₀@r²SCAN quasiparticle energies with their ground state, out of memory (56 atoms, 2 k-points, 165 eV screening cutoff): 2.3 min on 60 vCPUs (Intel Xeon).", "Together these used 58 vCPU-hours."]}}